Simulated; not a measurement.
{"formula": "CaAg2", "space_group": "Imma", "property": "surface energy and work function", "of": {"face": "(0 0 1)", "termination": "Ca, with 2 Ag at 0.94 Å beneath it as cut"}, "method": {"name": "r²SCAN on a slab", "program": "dft", "known_error": "In our r²SCAN tests, work functions were 0.2 eV too low on average and up to 0.7 (37 faces of 16 crystals), and five elements' mean surface energies within 21% of measurement; compounds' are untested."}, "notes": ["The surface stress is rough: in our test on one face of a metal, it went from 0.8 to 1.9 N/m with the mesh and the thickness.", "The cut breaks 35.2 Ca–Ag (3.23 to 3.43 Å), 5.9 Ag–Ag (2.74 Å) and 5.9 Ca–Ca (3.71 Å) bonds per nm², for the two new faces together.", "The slab is bare and stoichiometric. A learned potential (PET-OMat) chose its cut and starting positions, from which r²SCAN relaxed it. A reconstruction may have been missed, and no other thickness was tried."], "caution": "The crystal's structure or ground state is in some doubt; see the notes after the results.", "values": {"surface_energy_J_per_m2": 0.9, "work_function_eV": 2.72, "tensile_surface_stress_averaged_over_directions_N_per_m": 0.7, "outer_atoms_move_out_from_slab_middle_A": {"Ca": -0.28}}, "structure": {"cell": {"a": 4.688, "b": 7.262, "c": 8.118}, "sites": [["Ca", "4e", 0, 0.25, 0.0466], ["Ag", "8h", 0, 0.0519, 0.6624]], "relaxed_in": "r²SCAN", "starting_structure": "a calculated one from the Materials Project", "slab": {"atoms": 24, "thickness_A": 16.2, "surface_cell": {"a": 4.69, "b": 7.26, "gamma": 90.0}}}, "ground_state": {"method": "r²SCAN", "program": "dft", "energy_above_hull_meV_per_atom": 0, "magnetic_order": "none"}, "notes_on_the_results": {"notes": ["Another cut of this face gives 0.91 J/m².", "The remaining notes are on the crystal's structure and ground state.", "Learned potentials relaxed some other structures of this formula and put them higher, and DFT didn't calculate them, so one may still be lower."]}, "run_times": {"this_property": ["The learned potential PET-OMat, first guess at the structure, which DFT may not use (6 atoms): 11 s on 4 vCPUs (AMD EPYC).", "The learned potential PET-OMat, screening and relaxations of candidate slabs, 3 runs (at most 112 atoms): from 39 s (1 face) to 1.7 min (12 faces) on 16 vCPUs, summing to 3.1 min.", "r²SCAN relaxation in a fixed cell, 6 runs (cell with vacuum): from 19 s (18 atoms, 64 k-points, 3 steps) to 39 s (24 atoms, 49 k-points, 4 steps) on 16 vCPUs (AMD EPYC), summing to 2.8 min.", "r²SCAN single point, 9 runs: from 13 s (6 atoms, 1,536 k-points) to 66 s (24 atoms, 96 k-points, cell with vacuum) on 16 vCPUs (AMD EPYC), summing to 4.7 min.", "Together these used 2.8 vCPU-hours.", "These runs were for 6 cuts of its faces together."]}}